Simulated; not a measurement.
{"formula": "Ac2GeF8", "space_group": "C2", "property": "refractive index and optical absorption", "method": {"name": "r²SCAN by independent particles, moved to HSE06's gap, without excitons, local fields, phonons or spin–orbit coupling", "program": "dft", "known_error": "In our tests on 54 crystals with direct gaps over 1.2 eV, it missed the refractive index measured below the gap by 3% on average, while Abbe numbers were about a quarter too high, and absorption near the edge was often only half the measured."}, "notes": ["The onsets rest on HSE06's gap, which is too narrow in such halides, and leave out excitons, which lower a real edge and so take back part of that error. In our tests on five, that gap lay from 1.5 eV under the measured edge of absorption to 0.3 above it.", "Coordinates of k are in the reciprocal axes of the conventional cell.", "The remaining notes are on the crystal's structure and ground state.", "The gap of a halide in r²SCAN is typically 25 to 35% too narrow, by our tests."], "values": {"refractive_index_at_long_wavelengths": 1.64, "electronic_permittivity": 2.7, "refractive_index_at_589_nm": 1.66, "refractive_index_at_589_nm_by_polarisation": {"at 38° from a": 1.65, "along b": 1.65, "at 16° from c": 1.67}, "birefringence_at_long_wavelengths": 0.023, "birefringence_at_589_nm": 0.021, "abbe_number": 57, "onset_of_direct_absorption_at_1_per_μm_eV": 6.23, "onset_above_band_gap_eV": 0.39, "onset_of_direct_absorption_at_10_per_μm_eV": 6.23, "direct_absorption_at_589_nm_per_μm": 0, "efficiency_of_an_ideal_solar_cell_0.5_μm_thick_by_direct_absorption_percent": 0.0}, "structure": {"cell": {"a": 15.339, "b": 4.123, "c": 5.759, "beta": 112.1}, "sites": [["Ac", "4c", 0.1703, 0, 0.6655], ["Ge", "2a", 0, 0.6075, 0], ["F", "4c", 0.0263, 0.9494, 0.2455], ["F", "4c", 0.0959, 0.4993, 0.7618], ["F", "4c", 0.1751, 0.4977, 0.3941], ["F", "4c", 0.2174, 0.9953, 0.1216]], "relaxed_in": "r²SCAN", "starting_structure": "a calculated one from the Alexandria database"}, "ground_state": {"method": "r²SCAN", "program": "dft", "energy_above_hull_meV_per_atom": 104, "magnetic_order": "none"}, "notes_on_the_results": {"notes": ["Every transition is moved up by 1.00 eV, which makes the least direct gap 6.23 eV, as in HSE06. The band gap in HSE06 is 5.84 eV, and without phonons nothing is absorbed between the two.", "The transition across r²SCAN's least direct gap, at the zone-boundary point k = (0.5, 0.5, −0.5), is weak: its Kane energy 2|p|²/m is 0.95 eV, as a mean over polarisations. The first transition at that point whose mean Kane energy is 1 eV or more lies 1.17 eV higher. But absorption is strong just above that gap, so the transition across the least direct gap doesn't describe the edge.", "Some polarisation reaches 1 per μm at 6.23 eV, and each has done so by 7.08 eV. But they don't all reach it at once until 7.76 eV.", "Up to 13 eV, the mean ε₂, smoothed by 0.1 eV, has peaks of 2.1 at 6.4 eV, 2.1 at 8.4 eV and 1.6 at 9.8 eV."]}, "run_times": {"this_property": ["HSE06 single point with band energies (11 atoms, 36 k-points, bands at 3 k-points): 26 s on 16 vCPUs (Intel Xeon).", "r²SCAN single point with independent-particle optics, 2 runs (11 atoms, 96 k-points): 37 s (1 k-point for the optics, 47 empty bands) and 5.2 min (60 empty bands, k·p interpolation between the k-points) on 4 vCPUs (Intel Xeon).", "Together these used 30 vCPU-minutes."]}}